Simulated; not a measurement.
{"material": "amorphous SiO₂/largely crystalline HfO₂ with an oxide layer of 75% Pr and 25% Gd", "family": "dipole layers between amorphous silica and largely crystalline hafnia", "design": {"dopant": "Pr", "codopant": "Gd", "share": 25}, "added_cations_1e14_per_cm2": {"Gd": 1.81, "Pr": 5.44}, "method": "Learned potentials made this structure. NEP89 quenched the two films, and PET-MAD relaxed them, and then, with every mass set to 25 u, melted the middle of the stack at 5000 K, held it at 3200 K for 4.5 ps, cooled it to 1400 K in 9 ps and then to 100 K, and relaxed it. r²SCAN in VASP at 420 eV (PAW, Γ point, dipole correction) then relaxed it for up to 12 steps, towards 0.12 eV/Å. Atoms tagged 0 stayed where the potentials put them, and those tagged 2 moved as one body. A threshold shift is the vacuum step of a blank, which is the same stack with a layer of HfO₂, less this stack's. The learned potential is poor for open 4f shells, so it melted Y in place of Gd, and only the DFT relaxation tells the two apart. There Gd is trivalent, with its 4f electrons held in the core, so their levels are left out of the gap. The learned potential is poor for open 4f shells, so it melted La in place of Pr, and only the DFT relaxation tells the two apart. There Pr is trivalent, with its 4f electrons held in the core, so their levels are left out of the gap. Our DFT code has no PAW file of Eu, Gd or Yb with 4f in the core, so VASP calculated these cells. The undoped ones are our DFT code's.", "check_against_measurements": "This method missed its check: for six elements, differences between mean shifts were 0.32 V off, where 0.25 was allowed and predicting no change gives 0.44. That supports a large change's direction, and not its size. The other quantities are unchecked. Measured with Gd alone, in other stacks: about −0.35 V from a cap of unknown dose, though +0.11 V without the gate's silicon overlayer (Caraveo-Frescas et al., Applied Physics Letters, 2012). No measured shift was compared for Pr.", "limits": "There is no silicon channel, gate metal or fixed charge, and the layer was put at the interface by hand. The potentials have no explicit long-range electrostatics. PET-MAD's energies favour large dipoles more than r²SCAN's do, so it probably exaggerates differences between layers. The slab's free faces can set its gap. The melt's height is fixed by an assumed volume for each oxide, which the added thickness mostly repeats.", "note": "This is one small glass. Its step scatters from glass to glass by 0.6 to 1.2 V, depending on the layer, so only the mean of many is a prediction. A state's shares are of its weight inside VASP's PAW spheres, and another division would give other shares.", "caution": "Some of these results are doubtful; see the notes after them.", "zero_of_the_shifts": "The blank only adds HfO₂ to HfO₂, which should shift nothing, yet its vacuum step lies 0.26 ± 0.05 V from that of the stack with no layer, for an unknown cause. So the zero of these shifts is unsure by about that much, and those from the blank were mostly more negative than the measured ones.", "threshold_shift_of_all_cells_V": {"mean": -0.551, "standard_error": 0.065, "cells": 128, "mean_from_the_stack_with_no_layer": -0.287}, "r2SCAN": {"vacuum_step_hafnia_less_silica_eV": -2.025, "slab_gap_eV": 3.669, "highest_filled_state_shares": {"Si": 0.0, "O": 0.94, "Hf": 0.02, "Pr": 0.02, "Gd": 0.03}, "lowest_empty_state_shares": {"Si": 0.0, "O": 0.14, "Hf": 0.86, "Pr": 0.0, "Gd": 0.0}, "threshold_shift_V": 0.424, "largest_force_left_eV_per_angstrom": 0.081, "dopants": {"Gd": {"effective_coordination_number": 4.78, "oxygen_bond_angstrom": 2.268, "share_of_its_oxygens_on_Si": 0.3, "share_of_its_oxygens_on_Hf": 0.6}, "Pr": {"effective_coordination_number": 5.54, "oxygen_bond_angstrom": 2.422, "share_of_its_oxygens_on_Si": 0.44, "share_of_its_oxygens_on_Hf": 0.48}}, "Si_O_Si_bridges": 43, "oxygens_on_one_Si": 10, "O_O_bonds": 0}, "structure_from_the_learned_potentials": {"cell_angstrom": [10.5, 10.5, 29.0], "elements": "Si Si Si Si O Si O O O O O O O O Si O Si O O O O Si Si O Si O Si Si O Si O Si O O Si O O Si Si O Si O O O Si O Si O O O O O O O O Si O O O Si O O O O O O Si O O O Si O O O O Hf Hf Hf O O Hf O Hf O Hf O O Hf O O Hf Hf O O Hf Hf O O Hf Hf O O O O Hf O O Hf O Hf O O Hf O O O O O O O Hf O O O O Hf Hf O O O O O Hf Hf O O O O O O O O Hf Hf Pr O Pr Pr O Pr O O Gd O O O O O Pr O O Pr Gd O", "tags": "10110101010010101001100110010000001010010001110011011111001011010101111012222222211112211112212111111122111221212121221211121121221112221212222211111111111111111111", "positions_angstrom": [[5.064, 9.624, 11.974], [0.029, 0.477, 6.103], [4.868, 3.88, 12.408], [1.581, 1.453, 9.918], [0.359, 4.674, 5.464], [8.886, 1.55, 10.134], [9.82, 3.483, 7.486], [8.37, 1.519, 11.681], [0.684, 6.24, 7.674], [6.638, 9.988, 12.277], [0.181, 1.954, 5.452], [3.672, 9.9, 7.756], [0.224, 7.169, 10.063], [10.15, 7.222, 5.475], [4.443, 4.102, 9.419], [7.643, 7.976, 5.553], [10.396, 5.964, 9.043], [6.54, 6.491, 7.351], [8.519, 3.264, 5.183], [4.69, 9.98, 10.421], [2.188, 0.335, 10.872], [5.299, 6.483, 8.363], [2.772, 0.63, 7.154], [3.691, 3.051, 13.175], [8.035, 0.215, 12.65], [7.267, 3.893, 7.406], [9.726, 9.904, 8.624], [1.724, 4.354, 10.67], [4.418, 3.445, 7.855], [9.18, 8.419, 5.98], [9.658, 9.838, 5.304], [4.358, 3.107, 6.284], [4.987, 6.878, 5.272], [2.139, 1.494, 8.382], [0.067, 9.033, 13.257], [1.559, 10.446, 6.312], [5.373, 7.01, 14.546], [0.732, 6.16, 6.044], [6.57, 6.749, 5.763], [5.138, 7.974, 8.955], [3.713, 6.039, 5.935], [9.44, 8.628, 7.599], [3.912, 6.239, 7.539], [4.91, 3.341, 10.817], [4.0, 9.097, 9.215], [3.004, 4.786, 9.754], [8.556, 4.02, 8.36], [9.779, 0.637, 7.548], [4.716, 8.054, 12.21], [1.066, 8.704, 11.986], [2.232, 6.563, 5.542], [10.476, 1.642, 10.018], [5.536, 5.309, 9.411], [9.181, 9.595, 12.558], [8.286, 2.954, 9.571], [1.193, 8.451, 10.394], [7.074, 5.351, 5.112], [8.817, 5.601, 8.683], [10.312, 7.776, 14.184], [9.993, 3.36, 5.875], [0.41, 4.601, 9.751], [1.436, 4.931, 12.115], [3.708, 4.437, 5.587], [0.535, 9.597, 9.439], [3.584, 1.677, 6.195], [6.256, 3.857, 13.264], [7.146, 3.866, 5.781], [2.013, 2.753, 10.82], [2.692, 8.303, 9.802], [8.535, 0.038, 9.573], [4.345, 6.896, 13.288], [5.812, 2.971, 5.551], [0.946, 2.606, 19.504], [0.791, 6.583, 23.835], [7.794, 6.583, 23.828], [4.294, 10.464, 22.357], [6.043, 2.629, 23.458], [7.793, 10.466, 22.359], [6.043, 4.099, 22.065], [9.545, 6.628, 21.872], [9.542, 2.628, 23.464], [6.016, 0.352, 18.198], [4.446, 9.446, 18.508], [9.625, 2.718, 17.748], [0.68, 9.206, 18.552], [6.044, 6.627, 21.872], [9.544, 4.099, 22.074], [3.976, 3.19, 17.175], [4.525, 1.775, 15.997], [4.396, 5.457, 20.245], [7.787, 9.609, 18.368], [7.794, 5.214, 22.354], [7.789, 3.776, 23.885], [0.735, 5.239, 20.21], [0.794, 5.216, 22.36], [7.846, 3.889, 17.859], [5.932, 3.192, 18.16], [0.97, 7.687, 19.785], [0.807, 4.061, 17.799], [2.446, 1.285, 19.805], [3.921, 2.452, 19.195], [7.865, 2.718, 19.651], [2.54, 1.38, 21.875], [2.542, 9.352, 22.074], [9.612, 1.601, 19.638], [0.678, 0.126, 20.272], [2.481, 10.256, 18.422], [0.791, 10.466, 22.36], [6.045, 1.376, 21.874], [6.039, 6.388, 19.474], [2.539, 6.63, 21.876], [7.788, 5.671, 20.18], [4.293, 5.215, 22.356], [2.88, 6.889, 14.012], [4.295, 6.581, 23.83], [9.164, 8.1, 18.621], [9.542, 9.351, 22.068], [4.294, 3.774, 23.883], [4.344, 0.176, 20.255], [6.044, 9.348, 22.068], [5.957, 1.759, 19.631], [7.875, 0.215, 20.127], [6.613, 5.684, 17.673], [0.793, 1.334, 23.835], [9.508, 5.34, 18.056], [9.669, 6.481, 19.742], [2.543, 2.628, 23.46], [3.707, 7.589, 18.788], [7.792, 9.025, 23.885], [0.79, 9.026, 23.886], [4.125, 4.778, 15.948], [9.717, 0.146, 18.156], [2.549, 6.273, 19.783], [2.542, 7.878, 23.462], [4.294, 9.023, 23.884], [0.793, 3.776, 23.888], [7.668, 3.328, 15.982], [7.793, 1.333, 23.834], [2.536, 5.081, 18.213], [4.292, 1.332, 23.829], [2.543, 4.101, 22.071], [9.542, 1.379, 21.878], [6.044, 7.877, 23.458], [9.542, 7.877, 23.458], [5.781, 0.123, 15.313], [4.439, 9.102, 16.578], [8.623, 3.628, 13.63], [2.345, 1.114, 12.963], [6.253, 8.335, 19.042], [3.098, 7.111, 16.295], [7.852, 9.87, 16.423], [0.13, 2.732, 14.296], [6.26, 5.2, 15.308], [7.955, 0.971, 14.091], [4.409, 5.462, 12.491], [8.372, 5.607, 14.791], [4.319, 10.457, 13.155], [0.858, 5.34, 16.107], [2.026, 4.493, 14.223], [0.648, 10.309, 14.117], [1.988, 2.823, 16.805], [9.746, 1.044, 15.74], [9.775, 6.821, 15.971], [0.994, 8.198, 16.91]]}, "structure_after_r2SCAN": {"cell_angstrom": [10.5, 10.5, 29.0], "elements": "Si Si Si Si O Si O O O O O O O O Si O Si O O O O Si Si O Si O Si Si O Si O Si O O Si O O Si Si O Si O O O Si O Si O O O O O O O O Si O O O Si O O O O O O Si O O O Si O O O O Hf Hf Hf O O Hf O Hf O Hf O O Hf O O Hf Hf O O Hf Hf O O Hf Hf O O O O Hf O O Hf O Hf O O Hf O O O O O O O Hf O O O O Hf Hf O O O O O Hf Hf O O O O O O O O Hf Hf Pr O Pr Pr O Pr O O Gd O O O O O Pr O O Pr Gd O", "tags": "10110101010010101001100110010000001010010001110011011111001011010101111012222222211112211112212111111122111221212121221211121121221112221212222211111111111111111111", "positions_angstrom": [[5.184, 9.428, 11.9], [0.029, 0.477, 6.103], [5.086, 3.617, 12.259], [1.596, 1.432, 9.916], [0.359, 4.674, 5.464], [8.893, 1.532, 10.061], [9.82, 3.483, 7.486], [8.382, 1.46, 11.604], [0.684, 6.24, 7.674], [6.762, 9.816, 12.215], [0.181, 1.954, 5.452], [3.672, 9.9, 7.756], [0.248, 7.123, 10.064], [10.15, 7.222, 5.475], [4.486, 4.066, 9.392], [7.643, 7.976, 5.553], [10.404, 5.936, 9.036], [6.54, 6.491, 7.351], [8.519, 3.264, 5.183], [4.732, 9.925, 10.415], [2.223, 0.271, 10.798], [5.299, 6.483, 8.363], [2.772, 0.63, 7.154], [3.93, 2.769, 13.035], [8.165, 0.083, 12.495], [7.267, 3.893, 7.406], [9.726, 9.904, 8.624], [1.739, 4.31, 10.653], [4.418, 3.445, 7.855], [9.18, 8.419, 5.98], [9.658, 9.838, 5.304], [4.358, 3.107, 6.284], [4.987, 6.878, 5.272], [2.139, 1.494, 8.382], [0.167, 8.911, 13.124], [1.559, 10.446, 6.312], [5.584, 6.782, 14.327], [0.732, 6.16, 6.044], [6.57, 6.749, 5.763], [5.181, 7.986, 8.92], [3.713, 6.039, 5.935], [9.44, 8.628, 7.599], [3.912, 6.239, 7.539], [5.042, 3.172, 10.658], [4.025, 9.084, 9.18], [3.053, 4.727, 9.791], [8.556, 4.02, 8.36], [9.779, 0.637, 7.548], [4.913, 7.824, 11.995], [1.25, 8.606, 11.934], [2.232, 6.563, 5.542], [10.484, 1.605, 9.991], [5.537, 5.312, 9.417], [9.37, 9.543, 12.307], [8.296, 2.95, 9.562], [1.241, 8.396, 10.334], [7.074, 5.351, 5.112], [8.817, 5.601, 8.683], [10.282, 7.656, 13.989], [9.993, 3.36, 5.875], [0.439, 4.559, 9.707], [1.42, 4.9, 12.086], [3.708, 4.437, 5.587], [0.513, 9.556, 9.454], [3.584, 1.677, 6.195], [6.519, 3.609, 13.041], [7.146, 3.866, 5.781], [2.01, 2.709, 10.842], [2.718, 8.255, 9.706], [8.499, 0.028, 9.523], [4.537, 6.67, 13.077], [5.812, 2.971, 5.551], [1.327, 2.265, 19.262], [1.211, 6.242, 23.454], [8.214, 6.242, 23.446], [4.714, 10.123, 21.976], [6.463, 2.288, 23.076], [8.213, 10.125, 21.978], [6.463, 3.758, 21.684], [9.965, 6.287, 21.491], [9.962, 2.287, 23.083], [6.415, 0.045, 17.898], [4.88, 9.118, 18.206], [10.03, 2.429, 17.518], [1.094, 8.902, 18.172], [6.464, 6.286, 21.491], [9.964, 3.758, 21.692], [4.309, 2.989, 16.939], [4.884, 1.593, 15.779], [4.807, 5.115, 19.904], [8.192, 9.285, 18.042], [8.214, 4.873, 21.973], [8.209, 3.435, 23.504], [1.139, 4.919, 19.82], [1.214, 4.875, 21.979], [8.224, 3.576, 17.568], [6.302, 2.928, 17.85], [1.39, 7.348, 19.369], [1.186, 3.775, 17.589], [2.836, 0.959, 19.437], [4.314, 2.167, 18.936], [8.228, 2.343, 19.303], [2.96, 1.038, 21.494], [2.962, 9.011, 21.692], [10.005, 1.257, 19.32], [1.093, -0.226, 19.913], [2.903, 9.904, 18.104], [1.211, 10.125, 21.979], [6.465, 1.035, 21.493], [6.422, 6.088, 19.139], [2.959, 6.289, 21.495], [8.187, 5.363, 19.83], [4.713, 4.874, 21.975], [3.076, 6.679, 13.794], [4.715, 6.24, 23.449], [9.581, 7.759, 18.203], [9.962, 9.01, 21.687], [4.714, 3.433, 23.502], [4.738, -0.14, 19.907], [6.464, 9.007, 21.687], [6.304, 1.471, 19.283], [8.352, -0.17, 19.805], [7.012, 5.386, 17.362], [1.212, 0.993, 23.454], [9.862, 5.0, 17.781], [10.069, 6.18, 19.386], [2.963, 2.287, 23.079], [4.212, 7.237, 18.498], [8.212, 8.684, 23.504], [1.21, 8.685, 23.505], [4.417, 4.545, 15.671], [10.121, -0.168, 17.808], [2.976, 5.961, 19.435], [2.962, 7.538, 23.08], [4.714, 8.682, 23.503], [1.213, 3.435, 23.506], [8.169, 2.938, 15.715], [8.213, 0.992, 23.453], [2.982, 4.734, 17.922], [4.712, 0.991, 23.448], [2.963, 3.76, 21.69], [9.962, 1.038, 21.497], [6.463, 7.536, 23.076], [9.962, 7.536, 23.077], [6.062, -0.112, 15.076], [4.812, 8.818, 16.3], [8.968, 3.356, 13.396], [2.472, 0.885, 12.921], [6.691, 8.021, 18.711], [3.496, 6.829, 16.033], [8.184, 9.612, 16.131], [0.534, 2.492, 14.006], [6.563, 4.956, 14.99], [8.149, 0.799, 13.949], [4.595, 5.193, 12.369], [8.706, 5.296, 14.562], [4.44, 10.148, 13.147], [1.227, 5.067, 15.932], [2.311, 4.25, 14.026], [0.766, 10.13, 14.042], [2.346, 2.496, 16.633], [9.912, 0.886, 15.564], [10.077, 6.558, 15.772], [1.435, 7.917, 16.554]]}, "notes_on_the_results": {"known_limit": "Where our DFT code holds a lanthanide's 4f shell in the core, it uses pslibrary's PAW files with an added f projector. That projector was set by agreement with VASP, so a repeat in VASP isn't wholly independent. "}, "run_times": ["melt and quench of 2 cells with the learned potential PET-MAD, 64 runs (164 atoms): 1,934 to 5,823 s each on 4 vCPUs (AMD EPYC, Intel Xeon).", "r²SCAN relaxation in VASP, 128 runs (164 atoms): 898 to 4,539 s each on 16 vCPUs (AMD EPYC, Intel Xeon).", "HSE06 single point in VASP, 4 runs (164 atoms): 1,324 to 2,390 s each on 16 vCPUs (AMD EPYC, Intel Xeon)."]}